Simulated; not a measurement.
{"formula": "Na3Ce2VSe6", "space_group": "C2/m", "property": "electric field gradients and quadrupole couplings", "method": {"name": "r²SCAN+rVV10", "program": "dft", "known_error": "In our tests on 74 crystals, none a known magnet or with a U, 83 quadrupole couplings lay typically 10% from the measured ones, but small ones can be far off, and in four salts with nearly degenerate d orbitals Fe's Mössbauer splittings were mostly 1.6 to 3 times too large."}, "notes": ["The gradients are for atoms at rest. Vzz is the tensor's principal value of largest size. A coupling is the size of eQVzz/h, for the isotope's tabulated quadrupole moment Q (Stone, IAEA, INDC(NDS)-0833, 2021). A site's number counts its element's sites in the structure's order.", "Spin–orbit coupling is left out, which can move the gradients at and beside Ce. In our tests it moved some heavy elements' by next to nothing, and Bi's in Bi₂Se₃ by over half.", "The gradients are those of the magnetic state, whose order, uneven filling of the orbitals or slight distortion can give a site a gradient or an asymmetry that the structure's symmetry forbids. Where it makes a site's atoms differ, the largest is given. An NQR line leaves out the hyperfine field of that order, which would split it.", "The remaining notes are on the crystal's structure and ground state.", "r²SCAN leaves the 4f electron of trivalent Ce at the Fermi level, which can make an insulator a metal. A partly filled 4f shell has several states in r²SCAN, and a calculation can end in one that is up to 0.1 eV per atom above the lowest.", "Without a U, r²SCAN+rVV10 can turn an insulating sulfide or selenide with moments into a metal, as r²SCAN did GaV₄S₈ in our tests, though most such metals had no gap in HSE06 either.", "r²SCAN+rVV10 can give a metal moments that are too large, or that the real one lacks, and can choose the wrong order."], "caution": "Some of these results are doubtful; see the notes after them.", "structure": {"cell": {"a": 7.053, "b": 12.255, "c": 7.29, "beta": 108.98}, "sites": [["Na", "2a", 0, 0, 0], ["Na", "4g", 0, 0.3307, 0], ["Ce", "4h", 0, 0.1668, 0.5], ["V", "2d", 0, 0.5, 0.5], ["Se", "4i", 0.2634, 0, 0.7288], ["Se", "8j", 0.2334, 0.3437, 0.7311]], "relaxed_in": "r²SCAN+rVV10", "starting_structure": "a calculated one from the Alexandria database"}, "values": {"sites": {"Na1": {"Vzz_1e21_V_per_m2": 0.55, "asymmetry": 0.6, "Vzz_axis": "towards a neighbouring Se", "isotope": "23Na", "quadrupole_coupling_size_MHz": 1.38, "highest_NQR_line_MHz": 0.729}, "Na2": {"Vzz_1e21_V_per_m2": -0.33, "asymmetry": 0.12, "Vzz_axis": "at 17° to its shortest bond (to Se)", "isotope": "23Na", "quadrupole_coupling_size_MHz": 0.839, "highest_NQR_line_MHz": 0.421}, "Ce": {"Vzz_1e21_V_per_m2": null}, "V": {"Vzz_1e21_V_per_m2": -1.48, "asymmetry": 0.13, "isotope": "51V", "quadrupole_coupling_size_MHz": 1.87, "highest_NQR_line_MHz": 0.399}, "Se1": {"Vzz_1e21_V_per_m2": 6.54, "asymmetry": 0.11}, "Se2": {"Vzz_1e21_V_per_m2": 6.51, "asymmetry": 0.2}}}, "ground_state": {"method": "r²SCAN+rVV10", "program": "dft", "energy_above_hull_meV_per_atom": 34, "magnetic_order": "ferromagnetic", "kind_of_order_is_decided_in_this_method": false}, "notes_on_the_results": {"notes": ["In 10²¹ V/m², Vzz comes out as +2.84 (asymmetry 0.20) at Ce. That isn't given as a value, since the f shell may be partly filled, and this calculation can't be relied on for which of its orbitals are filled.", "At V, Se1 and Se2, a coarser mesh of k-points may change the gradient by up to a quarter, or by 0.04 × 10²¹ V/m² where it is small.", "The remaining notes are on the crystal's structure and ground state.", "The magnetic order is undecided, since the lowest states are too close to rank with confidence.", "The magnetic order is in doubt, since the runs that ranked the orders may have filled the orbitals differently.", "The ground state's Fermi level lies less than 0.1 eV below a gap of about 0.6 eV, with 1 hole between them for every 12 atoms."]}, "run_times": {"this_property": ["r²SCAN+rVV10 single point with electric field gradients, 2 runs (12 atoms, spin-polarised): 2.7 min (288 k-points) and 4.5 min (648 k-points) on 16 vCPUs (Intel Xeon)."]}}